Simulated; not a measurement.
{"formula": "BaSr2SnCl8", "space_group": "Pmmm", "property": "effective masses", "method": {"name": "r²SCAN+rVV10 without spin–orbit coupling or phonons, as the bare bands' conductivity masses, averaged over each edge's carriers at 300 K", "program": "The DFT code and BoltzTraP2 26.3.1", "known_error": "In our tests against HSE06 with spin–orbit coupling, r²SCAN's mean masses were 8% off for the electrons of 12 semiconductors and 13% off for the holes of nine, which were mostly too light."}, "notes": ["A carrier's mass is the harmonic mean over directions.", "The distance to the next band is the least at one k-point, among the states within 0.1 eV of the edge.", "Spin–orbit coupling on its heavy atoms can change the masses markedly.", "Values are capped at 50 mₑ. A heavier mass is only rough, and the interpolation's noise can make it far too light.", "Coordinates of k are in the reciprocal axes of the conventional cell.", "The remaining notes are on the crystal's structure and ground state.", "The gap of a halide in r²SCAN+rVV10 is typically 25 to 35% too narrow, by our tests."], "values": {"electron_mass_mₑ": 1.4, "electron_masses_by_direction_mₑ": {"along a": 0.78, "along b": 1.2, "along c": "over 50"}, "electron_density_of_states_mass_mₑ": 2.4, "effective_density_of_conduction_states_at_300_K_per_cm3": 9.1e+19, "conduction_bottom_at": "zone-boundary point k = (0, 0.5, 0)", "distance_to_the_next_conduction_band_eV": 0.2, "hole_mass_mₑ": 2.2, "hole_masses_by_direction_mₑ": {"along b": 0.94, "along a": 4.2, "along c": 28}, "hole_density_of_states_mass_mₑ": 3.5, "effective_density_of_valence_states_at_300_K_per_cm3": 1.6e+20, "valence_top_at": "zone-boundary point k = (0.5, 0.5, 0)", "distance_to_the_next_valence_band_eV": 0.73}, "structure": {"cell": {"a": 4.986, "b": 7.024, "c": 9.854}, "sites": [["Ba", "1a", 0, 0, 0], ["Sr", "2t", 0.5, 0.5, 0.2565], ["Sn", "1c", 0, 0, 0.5], ["Cl", "2o", 0.5, 0.2621, 0], ["Cl", "2p", 0.5, 0.2441, 0.5], ["Cl", "4u", 0, 0.255, 0.2604]], "relaxed_in": "r²SCAN+rVV10", "starting_structure": "a calculated one from the Alexandria database"}, "ground_state": {"method": "r²SCAN+rVV10", "program": "dft", "energy_above_hull_meV_per_atom": 35, "magnetic_order": "none"}, "notes_on_the_results": {"notes": ["Electrons, whose edge lies at the zone-boundary point k = (0, 0.5, 0): 0.78 mₑ along a, 1.23 along b and over 82 along c, with a harmonic mean of 1.43. Their density-of-states mass, with all bands and valleys, is 2.36 mₑ. At the edge's own wavevector, the next band lies 0.62 eV higher. Among the states within 0.1 eV of the edge, that vertical distance falls to about 0.20 eV.", "The remaining notes are on the crystal's structure and ground state.", "The crystal's relaxation began in space group P2/m with 12 atoms in the primitive cell, and ended within 0.03 Å of the higher symmetry of space group Pmmm."]}, "run_times": {"this_property": ["r²SCAN+rVV10 single point with band energies, 5 runs (12 atoms, 36 k-points): from 10 s (bands at 260 k-points) to 22 s (bands at 320 k-points) on 16 vCPUs (Intel Xeon), summing to 75 s.", "BoltzTraP2, band interpolation and Boltzmann transport (12 atoms, 4 bands, 556 irreducible k-points): 3 s on 4 vCPUs (AMD EPYC).", "Together these used 20 vCPU-minutes."]}}